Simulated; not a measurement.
{"formula": "Li2In2TeSe3", "space_group": "C2", "property": "relaxed structure and formation energy", "method": {"name": "r²SCAN+rVV10", "program": "dft"}, "notes": ["A learned potential took the relaxation's first steps, and DFT finished it. No distortion of lower symmetry was looked for, except any that an order of spins or orbitals brings, so the crystal may be unstable against one.", "The values with spin–orbit coupling rest on a further run, with no atom moved. All the others leave it out.", "The hull is built from a list of measured and predicted phases of these elements, in the same method. Most of those were relaxed by a learned potential and then loosely by DFT, which in a few left the potential's cell as it was.", "A label such as Se1 counts that element's sites, in the structure's order.", "The formation energy is relative to bcc Li, fcc In, trigonal Te and trigonal Se.", "Our list of phases has no other structure of this formula, so none was compared.", "The gap in r²SCAN+rVV10 is typically 20 to 30% too narrow, by our tests.", "With spin–orbit coupling a gap in r²SCAN+rVV10 is usually too narrow, so it needn't be nearer the real one than the gap without."], "values": {"formation_energy_eV_per_atom": -0.95, "energy_above_hull_meV_per_atom": 6, "cohesive_energy_eV_per_atom": 3.34, "band_gap_eV": 1.95, "gap_is_direct": true, "least_direct_gap_eV": 1.95, "density_g_per_cm3": 4.6, "volume_Å3_per_atom": 27.42, "magnetic_order": "none", "formation_energy_with_spin_orbit_eV_per_atom": -0.949, "band_gap_with_spin_orbit_eV": 1.83, "least_direct_gap_with_spin_orbit_eV": 1.83, "dimensions_of_bonding": 3, "is_polar": true, "nearest_neighbours_Å": {"Li–Se": 2.53, "In–Se": 2.6, "Li–Te": 2.74}, "neighbours": {"Li": "3 Se (1 at 2.53, 1 at 2.54 and 1 at 2.55 Å) and 1 Te at 2.74 Å [LiSe₃Te tetrahedron, angles 103 to 116°]", "In": "3 Se (2 at 2.60 and 1 at 2.61 Å) and 1 Te at 2.77 Å [InSe₃Te tetrahedron]", "Te": "2 Li at 2.74 Å and 2 In at 2.77 Å", "Se1": "2 Li at 2.53 Å and 2 In at 2.60 Å", "Se2": "2 Li at 2.54 and 2.55 Å and 2 In at 2.60 and 2.61 Å"}, "lowest_mixture_of_other_formulas": [{"formula": "LiInSe2", "space_group": "I-42d", "share_of_atoms": 0.75, "formation_energy_eV_per_atom": -1.027, "structure_is_from": "the Materials Project"}, {"formula": "LiInTe2", "space_group": "I-42d", "share_of_atoms": 0.25, "formation_energy_eV_per_atom": -0.746, "structure_is_from": "the Materials Project"}], "energy_above_that_mixture_meV_per_atom": 6}, "structure": {"cell": {"a": 13.285, "b": 6.017, "c": 6.141, "beta": 116.66}, "sites": [["Li", "4c", 0.1364, 0, 0.8675], ["In", "4c", 0.1261, 0.4723, 0.3833], ["Te", "2a", 0, 0.7527, 0], ["Se", "2b", 0, 0.2173, 0.5], ["Se", "4c", 0.2495, 0.7275, 0.7496]], "relaxed_in": "r²SCAN+rVV10", "before_relaxation": {"source": "a calculated one from the Open Quantum Materials Database", "space_group": "C2", "cell": {"a": 13.465, "b": 6.088, "c": 6.166, "beta": 116.3}, "sites": [["Li", "4c", 0.1348, 0, 0.8664], ["In", "4c", 0.1267, 0.4735, 0.384], ["Te", "2a", 0, 0.7533, 0], ["Se", "2b", 0, 0.2174, 0.5], ["Se", "4c", 0.2496, 0.7282, 0.7527]]}}, "notes_on_the_results": {"notes": ["Through its 1 Te and 3 Se, Li shares corners with 4 Li (Li–Se/Te–Li 105 to 118°) and 8 In. Through its 1 Te and 3 Se, In shares corners with 8 Li and 4 In (In–Se/Te–In 105 to 108°).", "No moments survive from a start with parallel spins.", "The band gap is direct, at Γ."], "on_the_method": {"known_error": "On compounds with a large volume per atom in our tests, it missed measured formation enthalpies by 0.06 eV per atom and volumes by 1.7% on average. Its competing phases and elements may have used any of our builds. Put on one zero, their energies agreed within 0.13 meV per atom in nine of ten, but about one magnetic run in fifty ended in another state."}}, "run_times": {"relaxation_and_ground_state": ["The learned potential PET-MAD, first guess at the structure, which DFT may not use (8 atoms): 9 s on 4 vCPUs (AMD EPYC).", "r²SCAN+rVV10 single point, 3 runs (8 atoms): from 8 s (32 k-points) to 15 s (200 k-points) on 4 vCPUs, summing to 33 s.", "r²SCAN+rVV10 relaxation (8 atoms, 48 k-points, 5 steps): 15 s on 4 vCPUs (AMD EPYC).", "r²SCAN+rVV10 single point with band energies (8 atoms, 48 k-points, bands at 88 k-points): 9 s on 16 vCPUs (AMD EPYC).", "r²SCAN+rVV10 single point with band energies (8 atoms, 48 k-points, bands at 5 k-points): 7 s on 4 vCPUs (AMD EPYC).", "r²SCAN+rVV10+SOC single point with band energies, 2 runs (8 atoms, 32 k-points): 8 s (with a search for the band edges over many further k-points) and 19 s (bands at 10 k-points) on 16 vCPUs.", "Together these used 14 vCPU-minutes."]}}